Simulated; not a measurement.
{"formula": "Fe2GeO4", "space_group": "Fd-3m", "property": "formation and cohesive energy", "units": {"formation energy": "eV per atom", "cohesive energy": "eV per atom"}, "notes": ["The measured volume is a single paper's, mostly at room temperature, and other papers' can differ from it by 1 or 2%.", "These energies are for 0 K, without zero-point motion, and without spin–orbit coupling unless their method names it.", "The starting structure is a measured one from the Crystallography Open Database, with 14 atoms in the primitive cell.", "The ground states with a U are in r²SCAN+U (U = 2.5 eV on Fe) and PBE+U (U = 3.5 eV on Fe).", "Each ground state has the lowest of a few collinear magnetic orders, which needn't be the real crystal's.", "A method without structure_from relaxed the crystal itself. Its time sums all of its runs on this crystal, with any search of magnetic orders. A method with structure_from starts from that ground state, whose runs its time leaves out, and so does one with relaxed_again_from, which then relaxes the crystal by its own method. Runs on elements and free atoms, which many crystals share, are mostly left out too. Machines differ, so like runs' times can differ severalfold. K-points are counted before symmetry."], "notes_on_several_methods": [{"methods": ["LDA", "BLYP", "PBE", "PBEsol", "revPBE", "RPBE", "BEEF-vdW", "optB88-vdW", "PBE+D3", "rev-vdW-DF2", "revPBE+D3", "rVV10", "vdW-DF-cx", "vdW-DF2", "vdW-DF3-opt2", "LAK", "revTPSS", "r²SCAN", "r²SCAN+D3", "r²SCAN+D4", "r²SCAN+rVV10"], "note": "The ground state's runs didn't search the filling of the open d or f shell, so a state of lower energy, perhaps with a gap, may have been missed."}], "caution": "Some of these results are doubtful; see the notes after them.", "calculated": {"the local density approximation": [{"method": "LDA", "program": "our DFT code", "notes": ["Its PAW files were made for PBE, and in tests two programs' LDA formation energies typically differed by 0.01 eV per atom, and by 0.02 in oxides."], "values": {"formation energy": -1.422}, "volume_above_measured_percent": -6.1, "magnetic_order": "antiferromagnetic, undecided", "vCPU_hours": 0.64, "longest_run": "Our DFT code, LDA single point with band energies (28 atoms, 392 k-points, bands at 98 k-points, spin-polarised): 44 s on 16 vCPUs (AMD EPYC)"}], "GGAs": [{"method": "BLYP", "program": "our DFT code", "values": {"formation energy": -1.305}, "volume_above_measured_percent": 4.7, "magnetic_order": "ferromagnetic", "vCPU_hours": 0.6, "longest_run": "Our DFT code, BLYP single point (28 atoms, 64 k-points, spin-polarised, light settings): 27 s on 4 vCPUs (Intel Xeon)"}, {"method": "PBE", "program": "VASP 6.6.1", "values": {"formation energy": -1.231}, "volume_above_measured_percent": 1.3, "magnetic_order": "antiferromagnetic, undecided"}, {"method": "PBE", "program": "our DFT code", "values": {"formation energy": -1.23}, "volume_above_measured_percent": 1.4, "magnetic_order": "antiferromagnetic, undecided", "vCPU_hours": 1.5, "longest_run": "Our DFT code, PBE single point with band energies (28 atoms, 432 k-points, bands at 98 k-points, spin-polarised): 2.9 min on 16 vCPUs (Intel Xeon)"}, {"method": "PBEsol", "program": "our DFT code", "values": {"formation energy": -1.274}, "volume_above_measured_percent": -2.7, "magnetic_order": "antiferromagnetic, undecided", "vCPU_hours": 1.6, "longest_run": "Our DFT code, PBEsol single point (28 atoms, 432 k-points, spin-polarised): 2.2 min on 16 vCPUs (Intel Xeon)", "notes_on_the_results": {"notes": ["Its formation energy is from hcp Fe (space group P6_3/mmc, antiferromagnetic in PBEsol, unlike the real metal; PBEsol puts this form 37 meV per atom lower than bcc Fe), Ge (space group Fd-3m) and O₂ molecules."]}}, {"method": "PBEsol", "program": "VASP 6.6.1", "values": {"formation energy": -1.283}, "volume_above_measured_percent": -2.6, "magnetic_order": "ferromagnetic, undecided", "notes_on_the_results": {"notes": ["Its formation energy is from hcp Fe (space group P6_3/mmc, antiferromagnetic in PBEsol, unlike the real metal; PBEsol puts this form 36 meV per atom lower than bcc Fe), Ge (space group Fd-3m) and O₂ molecules."]}}, {"method": "revPBE", "program": "our DFT code", "values": {"formation energy": -1.112}, "volume_above_measured_percent": 3.6, "magnetic_order": "ferromagnetic", "vCPU_hours": 0.52, "longest_run": "Our DFT code, revPBE relaxation (28 atoms, 108 k-points, spin-polarised, 11 steps): 40 s on 16 vCPUs (AMD EPYC)"}, {"method": "RPBE", "program": "our DFT code", "values": {"formation energy": -1.109}, "volume_above_measured_percent": 4.5, "magnetic_order": "ferromagnetic, undecided", "vCPU_hours": 0.61, "longest_run": "Our DFT code, RPBE single point (28 atoms, 64 k-points, spin-polarised, light settings): 32 s on 4 vCPUs (Intel Xeon)"}], "GGAs with dispersion forces": [{"method": "BEEF-vdW", "program": "VASP 6.6.1", "values": {"formation energy": -1.283}, "volume_above_measured_percent": 2.9, "magnetic_order": "ferromagnetic, undecided"}, {"method": "optB88-vdW", "program": "VASP 6.6.1", "values": {"formation energy": -1.449}, "volume_above_measured_percent": 0.4, "magnetic_order": "ferromagnetic, undecided"}, {"method": "PBE+D3", "program": "our DFT code", "caution": "Some of these results are doubtful; see the notes after them.", "values": {"formation energy": -1.269}, "volume_above_measured_percent": -0.2, "magnetic_order": "antiferromagnetic, undecided", "vCPU_hours": 1.3, "longest_run": "Our DFT code, PBE+D3 relaxation (28 atoms, 196 k-points, spin-polarised, 12 steps): 2.9 min on 16 vCPUs (Intel Xeon)"}, {"method": "rev-vdW-DF2", "program": "VASP 6.6.1", "values": {"formation energy": -1.372}, "volume_above_measured_percent": -0.5, "magnetic_order": "ferromagnetic, undecided"}, {"method": "revPBE+D3", "program": "our DFT code", "caution": "Some of these results are doubtful; see the notes after them.", "values": {"formation energy": -1.193}, "volume_above_measured_percent": 0.4, "magnetic_order": "ferromagnetic", "vCPU_hours": 0.57, "longest_run": "Our DFT code, revPBE+D3 relaxation (28 atoms, 196 k-points, spin-polarised, 13 steps): 43 s on 16 vCPUs (AMD EPYC)"}, {"method": "rVV10", "program": "VASP 6.6.1", "values": {"formation energy": -1.374}, "volume_above_measured_percent": 2.9, "magnetic_order": "ferromagnetic"}, {"method": "vdW-DF-cx", "program": "VASP 6.6.1", "values": {"formation energy": -1.344}, "volume_above_measured_percent": -1.8, "magnetic_order": "ferromagnetic, undecided"}, {"method": "vdW-DF2", "program": "VASP 6.6.1", "values": {"formation energy": -1.456}, "volume_above_measured_percent": 7.8, "magnetic_order": "ferromagnetic, undecided"}, {"method": "vdW-DF3-opt2", "program": "VASP 6.6.1", "values": {"formation energy": -1.4}, "volume_above_measured_percent": -0.9, "magnetic_order": "ferromagnetic, undecided"}], "meta-GGAs": [{"method": "LAK", "program": "VASP 6.6.1", "values": {"formation energy": -1.621}, "volume_above_measured_percent": 2.7, "magnetic_order": "ferromagnetic"}, {"method": "MS2", "program": "VASP 6.6.1", "values": {"formation energy": -1.434}, "volume_above_measured_percent": -11.0, "magnetic_order": "none"}, {"method": "r²SCAN", "program": "our DFT code", "values": {"formation energy": -1.547, "cohesive energy": 5.06}, "volume_above_measured_percent": -1.1, "magnetic_order": "ferromagnetic", "vCPU_hours": 3.0, "longest_run": "Our DFT code, r²SCAN single point with band energies (14 atoms, 700 k-points, bands at 507 k-points, spin-polarised): 2.4 min on 16 vCPUs (Intel Xeon)"}, {"method": "r²SCAN", "program": "VASP 6.6.1", "values": {"formation energy": -1.545, "cohesive energy": 5.03}, "volume_above_measured_percent": -0.7, "magnetic_order": "ferromagnetic, undecided"}, {"method": "r²SCAN", "program": "ABINIT 10.8.3", "notes": ["With this program's PAW files, the formation energies of some oxides, nitrides and fluorides lay 0.04 to 0.07 eV per atom from another program's in tests."], "values": {"formation energy": -1.519}, "volume_above_measured_percent": -0.9, "magnetic_order": "ferromagnetic"}, {"method": "r²SCAN+D3", "program": "our DFT code", "caution": "Some of these results are doubtful; see the notes after them.", "values": {"formation energy": -1.57}, "volume_above_measured_percent": -1.8, "magnetic_order": "ferromagnetic", "vCPU_hours": 3.7, "longest_run": "Our DFT code, r²SCAN+D3 single point (28 atoms, 432 k-points, spin-polarised): 3.8 min on 16 vCPUs (Intel Xeon)"}, {"method": "r²SCAN+D4", "program": "our DFT code", "values": {"formation energy": -1.608}, "volume_above_measured_percent": -1.7, "magnetic_order": "ferromagnetic", "vCPU_hours": 3.2, "longest_run": "Our DFT code, r²SCAN+D4 single point (28 atoms, 64 k-points, spin-polarised, light settings): 2.3 min on 4 vCPUs (Intel Xeon)"}, {"method": "r²SCAN+rVV10", "program": "our DFT code", "values": {"formation energy": -1.594, "cohesive energy": 5.21}, "volume_above_measured_percent": -1.9, "magnetic_order": "ferromagnetic, undecided", "vCPU_hours": 1.6, "longest_run": "Our DFT code, r²SCAN+rVV10 relaxation (28 atoms, 64 k-points, spin-polarised, 5 steps): 78 s on 16 vCPUs (AMD EPYC)"}], "functionals with a Hubbard U": [{"method": "PBE+U", "program": "our DFT code", "is_fitted_to_such_measurements": true, "notes": ["The reference energies of O₂, F₂, Cl₂ and each metal with a U, and most values of U, were fitted to measured formation enthalpies, which may have included this crystal's."], "values": {"formation energy": -1.763}, "volume_above_measured_percent": 4.7, "magnetic_order": "antiferromagnetic", "vCPU_hours": 0.46, "longest_run": "Our DFT code, PBE+U search for the lowest filling of the orbitals (14 atoms, 16 k-points, spin-polarised, light settings): 1.8 min on 4 vCPUs (Intel Xeon)"}, {"method": "r²SCAN+U", "program": "our DFT code", "is_fitted_to_such_measurements": true, "notes": ["The reference energies of O₂, F₂, Cl₂ and each metal with a U, and most values of U, were fitted to measured formation enthalpies, which may have included this crystal's."], "values": {"formation energy": -1.719}, "volume_above_measured_percent": 0.8, "magnetic_order": "antiferromagnetic", "vCPU_hours": 1.8, "longest_run": "Our DFT code, r²SCAN+U relaxation (28 atoms, 216 k-points, spin-polarised, 5 steps): 93 s on 16 vCPUs (AMD EPYC)"}], "hybrid functionals": [{"method": "B3LYP", "program": "our DFT code", "values": {"formation energy": -1.708}, "volume_above_measured_percent": 2.9, "magnetic_order": "antiferromagnetic", "vCPU_hours": 31, "longest_run": "Our DFT code, B3LYP single point (28 atoms, 64 k-points, spin-polarised): 7.6 min on 32 vCPUs (Intel Xeon)"}, {"method": "HSE06", "program": "our DFT code", "values": {"formation energy": -1.684}, "volume_above_measured_percent": 0.3, "magnetic_order": "antiferromagnetic", "vCPU_hours": 35, "longest_run": "Our DFT code, HSE06 single point (28 atoms, 64 k-points, spin-polarised): 8.3 min on 32 vCPUs (Intel Xeon)"}, {"method": "HSE06+D3", "program": "our DFT code", "caution": "Some of these results are doubtful; see the notes after them.", "values": {"formation energy": -1.712}, "volume_above_measured_percent": -1.4, "magnetic_order": "antiferromagnetic", "vCPU_hours": 22, "longest_run": "Our DFT code, HSE06+D3 single point (28 atoms, 64 k-points, spin-polarised): 8.5 min on 32 vCPUs (Intel Xeon)"}, {"method": "HSEsol", "program": "our DFT code", "values": {"formation energy": -1.722}, "volume_above_measured_percent": -2.5, "magnetic_order": "antiferromagnetic", "vCPU_hours": 78, "longest_run": "Our DFT code, HSEsol relaxation (28 atoms, 64 k-points, spin-polarised, 5 steps): 32 min on 32 vCPUs (Intel Xeon)"}, {"method": "PBE0", "program": "our DFT code", "values": {"formation energy": -1.696}, "volume_above_measured_percent": 0.2, "magnetic_order": "antiferromagnetic", "vCPU_hours": 33, "longest_run": "Our DFT code, PBE0 single point (28 atoms, 64 k-points, spin-polarised): 8.8 min on 32 vCPUs (Intel Xeon)"}, {"method": "r²SCAN0", "program": "our DFT code", "values": {"formation energy": -1.913}, "volume_above_measured_percent": -1.3, "magnetic_order": "antiferromagnetic", "vCPU_hours": 35, "longest_run": "Our DFT code, r²SCAN0 relaxation (28 atoms, 64 k-points, spin-polarised, 6 steps): 8.4 min on 32 vCPUs (Intel Xeon)"}, {"method": "r²SCANh", "program": "our DFT code", "values": {"formation energy": -1.694}, "volume_above_measured_percent": -0.8, "magnetic_order": "antiferromagnetic", "vCPU_hours": 32, "longest_run": "Our DFT code, r²SCANh single point (28 atoms, 64 k-points, spin-polarised): 9.7 min on 32 vCPUs (Intel Xeon)"}]}, "without_a_value": [{"methods": ["AM05 in VASP"], "why": "It ran, and gave no value of this that we count. Its report says: Elemental O couldn't be calculated in AM05, so there is no formation energy."}, {"methods": ["optB86b-vdW in VASP"], "why": "It ran, and gave no value of this that we count. Its report says: Elemental Fe couldn't be calculated in optB86b-vdW, so there is no formation energy."}, {"methods": ["SCAN in VASP"], "why": "Our set-up doesn't run it."}, {"methods": ["r²SCAN-L in VASP"], "why": "Our set-up doesn't run it."}, {"methods": ["OFR2 in VASP"], "why": "Our set-up doesn't run it."}], "notes_on_the_results": {"notes_on_several_methods": [{"methods": ["LDA", "PBE", "PBEsol in our DFT code", "PBE+D3"], "note": "Its relaxed structure has space group R3m."}, {"methods": ["PBE+D3", "revPBE+D3", "r²SCAN+D3", "HSE06+D3"], "note": "D3's coefficients change steeply with this crystal's size, which may have given it a false cell, energy, modulus or magnetic order."}]}}